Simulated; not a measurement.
{"material": "ZrO2 with Gd on 6.25% of the cation sites and compensating vacancies on 1.56% of the O sites, as a (001) film at +2% biaxial strain", "series": ["Fluorite oxides with 2 Gd on cation sites and 1 anion vacancy, in a cell of 32 formula units, as a (001) film at +2% strain: the host changes", "ZrO2 with 2 X on cation sites and 1 anion vacancy, in a cell of 32 formula units, as a (001) film at +2% strain: the element X changes", "ZrO2 with 2 Gd on cation sites and 1 anion vacancy, in a cell of 32 formula units, as a (001) film: the strain changes", "ZrO2 with 2n Gd on cation sites and n anion vacancies, in a cell of 32 formula units, as a (001) film at +2% strain: the number n changes"], "method": "Plane-wave PAW DFT in our DFT code, with static nuclei, in a neutral periodic cell of 32 formula units, Zr30Gd2O63. Structures were searched with the learned potential PET-MAD, which also proposed the steps, and relaxed on r²SCAN+rVV10's forces at the k-point (¼, ¼, ¼). Values in r²SCAN, PBEsol and LDA are each relaxed again in that functional, on its own lattice, and HSE06's are single points on the r²SCAN+rVV10 structures. Energies, gaps and charges are taken on four k-points that include Γ, after a search for lower electronic states, which also tries spin in the main method, and in the others if the gap is narrow. A gap is between the last filled and the first empty level there, a defect's included. The smooth cutoff is centred at 570 eV, or 510 eV in HSE06. The film is a bulk cell with no surfaces, whose plane is held at this strain from the same composition's stress-free polar phase (positive is tensile). It can stretch and shear out of that plane. The polar phase's long axis is a, its polar and spacer layers alternate along b, and its polar axis is c. Space groups are those of the pure oxides. Each phase was tested for a plateau by relaxing its atoms further, towards 0.001 eV/Å, and then its cell if they moved, and any fall of over 0.5 meV per formula unit was kept. The cations are in one fixed quasi-random arrangement. The 4f shell of Gd is held in the core. Coordinations are Hoppe's effective ones, with their weighted bond lengths. PET-MAD tried each compensating vacancy or guest anion on each site in turn, separately in each stress-free phase. The search for the tetragonal phase leans against forms in which Hf and Zr lose their eighth bond, and of two searches for a sevenfold phase, one that keeps it whole is preferred to one that half collapses. Each rival phase is clamped to the same plane, in the lowest of the orientations that fit it best. The polar phase has the film's named orientation, and is listed again in its own lowest one, which is the fair match for its rivals. Lattices are in the first one's axes. The orientations that are tried follow the pure phase's shape and symmetry, so with dopants or vacancies an untried one can lie lower. The other methods keep the main one's orientations, which needn't be their lowest, as the functionals differ in how far they favour a denser one. A phase that wasn't found may last in an orientation that fits less well. Two cells' levels are lined up by the mean electrostatic potential at their O atoms. There is no vibrational, surface or interface energy.", "known_errors": ["The checks against measurements give mean differences, for r²SCAN+rVV10 unless another method is named. Our marks were set beforehand. A value's is in brackets, and changes between compositions or stresses have to be within 50% of their size, with 80% going the right way.", "The polar phase's lattice constants, against measured ones of HfO2 with Ce, Y or Zr and of ZrO2: 0.6% off on 16 values (mark 1%). This met our marks.", "The HSE06 gap, against a film of Hf0.5Zr0.5O2: 6% too high on 1 value (mark 10%). This met our marks.", "The tetragonal phase's energy over the monoclinic's at 0 K, against the heats of that change in hot HfO2 and ZrO2: 28% too high on 2 values (mark 30%); the change is 98% off. This missed our marks.", "Whether the dopants with which one lab found a high remanent polarisation (Y, La, Sr, Ba, Nd, Sm and Er) favour polar over monoclinic HfO2, at 6.25%, more than those with a low one (Al, Ga, In, Mg, Co and Ni): 42 of 42 pairs go the right way. This met our marks. The order within either group wasn't tested.", "Which way HfO2's phases move with more Y, Sr, Ba, Mg or Ce, against experiment: 5 of 6 go the right way. This met our marks. The wrong one is Mg's.", "Other dopants weren't checked, nor the effects of vacancies or strain.", "VASP's r²SCAN+rVV10 differs by 6% on 23 energies (of 36 meV per formula unit on average).", "In undoped crystals, on 33 energies (of 47 meV per formula unit on average), the differences from the RPA are 6% for r²SCAN+rVV10, 33% for r²SCAN, 13% for PBEsol, 35% for LDA and 50% for HSE06.", "A doped cell's stress-free phases are searched twice, the second time harder. So a lower form may remain.", "Another quasi-random arrangement of the dopants changed 84 energies between phases by 24% on average, and 28 meV per formula unit at most."], "doubts": ["Some of these results are doubtful; see the notes after them."], "energy_over_the_polar_phase_meV_per_formula_unit": {"monoclinic (P2₁/c)": {"r²SCAN+rVV10": -54.1, "r²SCAN": -70.4, "PBEsol": -72.0, "LDA": -59.4, "HSE06": -88.1, "methods_agree_on_the_sign": "yes"}, "antipolar orthorhombic (Pbca)": {"r²SCAN+rVV10": -18.1, "r²SCAN": -11.6, "PBEsol": -15.3, "LDA": -19.5, "HSE06": -7.5, "methods_agree_on_the_sign": "yes"}, "tetragonal (P4₂/nmc)": {"r²SCAN+rVV10": 6.3, "r²SCAN": -1.9, "PBEsol": 1.2, "LDA": 9.1, "HSE06": -9.0, "methods_agree_on_the_sign": "no"}, "best-oriented polar": {"r²SCAN+rVV10": -14.1, "r²SCAN": -14.0, "PBEsol": -13.2, "LDA": -13.1, "HSE06": -14.7, "methods_agree_on_the_sign": "yes"}}, "lowest_of_these": {"r²SCAN+rVV10": "monoclinic", "r²SCAN": "monoclinic", "PBEsol": "monoclinic", "LDA": "monoclinic", "HSE06": "monoclinic"}, "changes": {"from": "ZrO2 with Gd on 6.25% of the cation sites and compensating vacancies on 1.56% of the O sites, as a (001) film at 0% biaxial strain", "the monoclinic (P2₁/c) phase's energy over that of the polar phase in the film's named orientation, in meV per formula unit": {"r²SCAN+rVV10": -39.0, "r²SCAN": -40.8, "PBEsol": -38.9, "LDA": -39.6, "HSE06": -47.6, "methods_agree_on_the_sign": "yes"}, "the antipolar orthorhombic (Pbca) phase's energy over that of the polar phase in the film's named orientation, in meV per formula unit": {"r²SCAN+rVV10": -11.5, "r²SCAN": -9.6, "PBEsol": -11.3, "LDA": -12.9, "HSE06": -8.7, "methods_agree_on_the_sign": "yes"}, "the tetragonal (P4₂/nmc) phase's energy over that of the polar phase in the film's named orientation, in meV per formula unit": {"r²SCAN+rVV10": -0.3, "r²SCAN": -13.5, "PBEsol": -7.0, "LDA": 16.0, "HSE06": -23.6, "methods_agree_on_the_sign": "no"}, "the best-oriented polar phase's energy over that of the polar phase in the film's named orientation, in meV per formula unit": {"r²SCAN+rVV10": -14.1, "r²SCAN": -14.0, "PBEsol": -13.2, "LDA": -13.1, "HSE06": -14.7, "methods_agree_on_the_sign": "yes"}, "the polar phase's gap, in eV": {"r²SCAN+rVV10": -0.07, "r²SCAN": -0.05, "PBEsol": -0.05, "LDA": -0.08, "HSE06": -0.07, "methods_agree_on_the_sign": "yes"}, "the polar phase's last filled and first empty levels, in eV": {"HSE06": [-0.03, -0.11]}}, "phases": {"polar orthorhombic (Pca2₁)": {"search": "PET-MAD relaxed 17 starts, of which 17 kept this phase, and r²SCAN+rVV10 refined 1.", "r²SCAN+rVV10": {"a_b_c_A": [5.382, 5.19, 5.063], "angles_deg": [89.6, 89.7, 90.0], "volume_per_cation_site_A3": 35.36, "by_element": {"Gd": {"coordination": 6.9, "bond_A": 2.342, "bader_charge_e": 2.22}, "Zr": {"coordination": 6.5, "bond_A": 2.153, "bader_charge_e": 2.69}, "O": {"coordination": 3.3, "bond_A": 2.16, "bader_charge_e": -1.35}}, "mean_anion_shifts_from_fluorite_A": {"tetragonal_along_a": 0.357, "polar_along_c": 0.243, "antipolar_along_c": 0.241}, "mean_stress_in_the_plane_GPa": 7.7, "rms_shift_from_the_pure_phase_A": 0.13}, "r²SCAN": {"a_b_c_A": [5.398, 5.201, 5.08], "angles_deg": [89.5, 89.6, 90.0]}, "PBEsol": {"a_b_c_A": [5.368, 5.178, 5.048], "angles_deg": [89.5, 89.7, 90.0]}, "LDA": {"a_b_c_A": [5.32, 5.143, 5.004], "angles_deg": [89.6, 89.7, 90.0]}, "gap_eV": {"r²SCAN+rVV10": 3.88, "r²SCAN": 3.94, "PBEsol": 3.45, "LDA": 3.43, "HSE06": 4.97}, "lowest_sites_found": [{"what": "anion vacancy", "bonded_sites": ["Zr", "Zr", "Zr"], "nearest_dopant_A": 4.5}]}, "monoclinic (P2₁/c)": {"search": "PET-MAD relaxed 20 starts, of which 20 kept this phase, and r²SCAN+rVV10 refined 2.", "r²SCAN+rVV10": {"a_b_c_A": [5.382, 5.19, 5.186], "angles_deg": [90.2, 99.3, 90.0], "volume_per_cation_site_A3": 35.73, "by_element": {"Gd": {"coordination": 6.8, "bond_A": 2.299, "bader_charge_e": 2.2}, "Zr": {"coordination": 6.6, "bond_A": 2.138, "bader_charge_e": 2.68}, "O": {"coordination": 3.4, "bond_A": 2.145, "bader_charge_e": -1.35}}, "mean_stress_in_the_plane_GPa": 0.0}, "r²SCAN": {"a_b_c_A": [5.398, 5.201, 5.199], "angles_deg": [90.2, 99.4, 90.0]}, "PBEsol": {"a_b_c_A": [5.368, 5.178, 5.178], "angles_deg": [90.2, 99.7, 90.0]}, "LDA": {"a_b_c_A": [5.32, 5.143, 5.139], "angles_deg": [90.2, 99.7, 90.0]}, "gap_eV": {"r²SCAN+rVV10": 4.07, "r²SCAN": 4.13, "PBEsol": 3.64, "LDA": 3.58, "HSE06": 5.17}, "last_filled_and_first_empty_levels'_shifts_from_the_polar_phase_eV": {"HSE06": [0.07, 0.26]}, "lowest_sites_found": [{"what": "anion vacancy", "bonded_sites": ["Zr", "Zr", "Zr"], "nearest_dopant_A": 3.6}]}, "antipolar orthorhombic (Pbca)": {"search": "PET-MAD relaxed 18 starts, of which 18 kept this phase, and r²SCAN+rVV10 refined 1.", "r²SCAN+rVV10": {"a_b_c_A": [5.382, 5.19, 4.976], "angles_deg": [90.1, 90.2, 90.0], "volume_per_cation_site_A3": 34.75, "by_element": {"Gd": {"coordination": 6.4, "bond_A": 2.306, "bader_charge_e": 2.2}, "Zr": {"coordination": 6.7, "bond_A": 2.159, "bader_charge_e": 2.69}, "O": {"coordination": 3.4, "bond_A": 2.162, "bader_charge_e": -1.35}}, "mean_stress_in_the_plane_GPa": 6.4}, "r²SCAN": {"a_b_c_A": [5.398, 5.201, 4.991], "angles_deg": [90.1, 90.3, 90.0]}, "PBEsol": {"a_b_c_A": [5.368, 5.178, 4.965], "angles_deg": [90.1, 90.2, 90.0]}, "LDA": {"a_b_c_A": [5.32, 5.143, 4.928], "angles_deg": [90.1, 90.2, 90.0]}, "gap_eV": {"r²SCAN+rVV10": 3.87, "r²SCAN": 3.96, "PBEsol": 3.46, "LDA": 3.4, "HSE06": 4.97}, "last_filled_and_first_empty_levels'_shifts_from_the_polar_phase_eV": {"HSE06": [-0.09, -0.09]}, "lowest_sites_found": [{"what": "anion vacancy", "bonded_sites": ["Gd", "Zr", "Zr"], "nearest_dopant_A": 2.0}]}, "tetragonal (P4₂/nmc)": {"search": "PET-MAD relaxed 1 start, of which 0 kept this phase, and r²SCAN+rVV10 refined 1.", "r²SCAN+rVV10": {"a_b_c_A": [5.382, 5.19, 5.102], "angles_deg": [91.2, 86.4, 90.0], "volume_per_cation_site_A3": 35.55, "by_element": {"Gd": {"coordination": 7.6, "bond_A": 2.365, "bader_charge_e": 2.23}, "Zr": {"coordination": 6.1, "bond_A": 2.133, "bader_charge_e": 2.68}, "O": {"coordination": 3.1, "bond_A": 2.143, "bader_charge_e": -1.35}}, "mean_stress_in_the_plane_GPa": 4.3, "rms_shift_from_the_pure_phase_A": 0.33, "share_of_Hf_and_Zr_with_eight_bonds_of_those_that_vacancies_allow": 0.15}, "r²SCAN": {"a_b_c_A": [5.398, 5.201, 5.123], "angles_deg": [91.3, 86.1, 90.0]}, "PBEsol": {"a_b_c_A": [5.368, 5.178, 5.097], "angles_deg": [91.4, 86.0, 90.0]}, "LDA": {"a_b_c_A": [5.32, 5.143, 5.046], "angles_deg": [91.2, 86.3, 90.0]}, "gap_eV": {"r²SCAN+rVV10": 4.46, "r²SCAN": 4.53, "PBEsol": 3.99, "LDA": 3.9, "HSE06": 5.59}, "last_filled_and_first_empty_levels'_shifts_from_the_polar_phase_eV": {"HSE06": [-0.06, 0.56]}, "lowest_sites_found": [{"what": "anion vacancy", "bonded_sites": ["Zr", "Zr", "Zr", "Zr"], "nearest_dopant_A": 4.2}]}, "best-oriented polar": {"search": "PET-MAD relaxed 18 starts, of which 18 kept this phase, and r²SCAN+rVV10 refined 2.", "r²SCAN+rVV10": {"a_b_c_A": [5.382, 5.19, 5.028], "angles_deg": [89.5, 90.3, 90.0], "volume_per_cation_site_A3": 35.11, "by_element": {"Gd": {"coordination": 6.9, "bond_A": 2.338, "bader_charge_e": 2.22}, "Zr": {"coordination": 6.5, "bond_A": 2.15, "bader_charge_e": 2.69}, "O": {"coordination": 3.3, "bond_A": 2.156, "bader_charge_e": -1.35}}, "mean_stress_in_the_plane_GPa": 5.6}, "r²SCAN": {"a_b_c_A": [5.398, 5.201, 5.042], "angles_deg": [89.5, 90.3, 90.0]}, "PBEsol": {"a_b_c_A": [5.368, 5.178, 5.014], "angles_deg": [89.5, 90.3, 90.0]}, "LDA": {"a_b_c_A": [5.32, 5.143, 4.975], "angles_deg": [89.5, 90.3, 90.0]}, "gap_eV": {"r²SCAN+rVV10": 3.92, "r²SCAN": 3.97, "PBEsol": 3.49, "LDA": 3.46, "HSE06": 5.01}, "last_filled_and_first_empty_levels'_shifts_from_the_polar_phase_eV": {"HSE06": [-0.02, 0.02]}}, "non-polar orthorhombic (Pbcn)": {"not_found": "It wasn't found without stress, so it wasn't tried as a film."}}, "r²SCAN+rVV10_structure_of_the_polar_phase": {"cell_A": [[10.765, 0.0, 0.0], [0.0, 10.379, 0.0], [0.057, 0.078, 10.126]], "fractional_positions": {"Gd": "0.0069 0.0060 0.0098; 0.2371 0.5060 0.2492", "Zr": "0.0167 0.0028 0.5041; 0.0021 0.2382 0.2616; 0.9878 0.2417 0.7526; 0.0107 0.5063 0.9967; 0.0142 0.5070 0.5013; 0.9861 0.7415 0.2509; 0.9864 0.7395 0.7508; 0.2397 0.0037 0.2544; 0.2346 0.0062 0.7529; 0.2665 0.2390 0.9972; 0.2664 0.2403 0.5017; 0.2357 0.5062 0.7525; 0.2632 0.7407 0.9988; 0.2681 0.7440 0.5047; 0.5142 0.0039 0.9985; 0.5164 0.0103 0.4972; 0.4849 0.2413 0.2436; 0.4842 0.2438 0.7464; 0.5153 0.5057 0.9989; 0.5115 0.5081 0.5002; 0.4822 0.7476 0.2473; 0.4859 0.7427 0.7510; 0.7355 0.0132 0.2496; 0.7336 0.0061 0.7443; 0.7544 0.2359 0.9820; 0.7663 0.2444 0.4975; 0.7252 0.5296 0.2600; 0.7357 0.5066 0.7451; 0.7661 0.7421 0.9951; 0.7666 0.7495 0.5040", "O": "0.1471 0.1437 0.1345; 0.1175 0.1354 0.3823; 0.1405 0.1390 0.6274; 0.1162 0.1479 0.8746; 0.0498 0.4018 0.1683; 0.1662 0.3916 0.4306; 0.0659 0.4063 0.6788; 0.1803 0.4068 0.9296; 0.1250 0.6513 0.1191; 0.1056 0.6422 0.3801; 0.1423 0.6359 0.6242; 0.1114 0.6357 0.8708; 0.0727 0.9090 0.2009; 0.1883 0.9086 0.4368; 0.0689 0.9049 0.6798; 0.1856 0.9022 0.9245; 0.3909 0.1016 0.1240; 0.3666 0.1140 0.3734; 0.3912 0.1101 0.6235; 0.3634 0.1081 0.8734; 0.3350 0.3369 0.1618; 0.4267 0.3518 0.4156; 0.3189 0.3439 0.6729; 0.4323 0.3453 0.9182; 0.3951 0.6124 0.1216; 0.3681 0.6195 0.3815; 0.3911 0.6094 0.6292; 0.3601 0.6090 0.8754; 0.3183 0.8406 0.1753; 0.4334 0.8515 0.4227; 0.3213 0.8429 0.6788; 0.4343 0.8412 0.9265; 0.6363 0.1408 0.1191; 0.6158 0.1447 0.3720; 0.6403 0.1411 0.6218; 0.6096 0.1388 0.8703; 0.5953 0.3999 0.1673; 0.6778 0.4095 0.4231; 0.5683 0.4053 0.6707; 0.6791 0.4038 0.9174; 0.6344 0.6500 0.1273; 0.6121 0.6450 0.3748; 0.6397 0.6414 0.6245; 0.6107 0.6374 0.8754; 0.5713 0.9100 0.1765; 0.6847 0.9106 0.4231; 0.5700 0.9056 0.6715; 0.6816 0.9053 0.9210; 0.8756 0.1572 0.1320; 0.8672 0.1079 0.3768; 0.8915 0.1125 0.6245; 0.8538 0.1102 0.8700; 0.9183 0.3534 0.4063; 0.8195 0.3458 0.6678; 0.9226 0.3439 0.9253; 0.8765 0.6021 0.1278; 0.8583 0.6182 0.3775; 0.8894 0.6106 0.6250; 0.8587 0.6028 0.8737; 0.8273 0.8588 0.1646; 0.9331 0.8435 0.4296; 0.8202 0.8455 0.6747; 0.9290 0.8268 0.9218"}}, "notes_on_the_results": {"doubts": ["The cell that is listed as tetragonal is so only on average. It has distorted with the cell's own period, and only 15% of the Hf and Zr that could have eight bonds keep them. An undistorted tetragonal phase would lie higher."]}, "run_times": ["one phase's search with PET-MAD, and its r²SCAN+rVV10 relaxations in our DFT code, 5 runs (95 atoms): 604 to 1,074 s each on 4 vCPUs (AMD EPYC).", "one phase's search with PET-MAD, and its r²SCAN+rVV10 relaxations in our DFT code, 5 runs (95 atoms): 894 to 1,762 s each on 8 vCPUs (AMD EPYC).", "tighter r²SCAN+rVV10 relaxations of the phases in our DFT code, 6 runs (95 atoms): 49 to 278 s each on 8 vCPUs (AMD EPYC, Intel Xeon).", "one phase's r²SCAN+rVV10 relaxations in our DFT code as a clamped film, with starts and steps from PET-MAD, 5 runs (95 atoms): 164 to 238 s each on 8 vCPUs (AMD EPYC, Intel Xeon).", "r²SCAN+rVV10 single points in our DFT code, with a search for lower electronic states and Bader charges (95 atoms): 1,102 s on 8 vCPUs (AMD EPYC).", "the phases, bands and saddle relaxed again in r²SCAN, in our DFT code, with steps from PET-MAD (95 atoms): 3,810 s on 8 vCPUs (Intel Xeon).", "tighter r²SCAN relaxations of the phases in our DFT code (95 atoms): 260 s on 8 vCPUs (AMD EPYC).", "r²SCAN single points in our DFT code, with a search for lower electronic states (95 atoms): 640 s on 8 vCPUs (AMD EPYC).", "the phases, bands and saddle relaxed again in PBEsol, in our DFT code, with steps from PET-MAD (95 atoms): 2,381 s on 8 vCPUs (AMD EPYC).", "tighter PBEsol relaxations of the phases in our DFT code (95 atoms): 196 s on 8 vCPUs (AMD EPYC).", "PBEsol single points in our DFT code, with a search for lower electronic states (95 atoms): 990 s on 8 vCPUs (Intel Xeon).", "the phases, bands and saddle relaxed again in LDA, in our DFT code, with steps from PET-MAD (95 atoms): 2,461 s on 8 vCPUs (AMD EPYC).", "tighter LDA relaxations of the phases in our DFT code (95 atoms): 262 s on 8 vCPUs (Intel Xeon).", "LDA single points in our DFT code, with a search for lower electronic states (95 atoms): 1,326 s on 8 vCPUs (Intel Xeon).", "HSE06 single points in our DFT code, with a search for lower electronic states (95 atoms): 3,840 s on 16 vCPUs (Intel Xeon).", "HSE06 single points in our DFT code, with a search for lower electronic states (95 atoms): 100 s on one H100."]}